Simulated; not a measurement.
{"formula": "ScAu5Zn4", "space_group": "P4/mmm", "property": "Mössbauer parameters", "of": {"nucleus": "197Au"}, "method": {"name": "r²SCAN", "program": "dft", "known_error": "Those of linear gold(I) were 11 to 38% too small, and those of square-planar gold(III) up to 1.9 mm/s off, most of all where the measured one is near zero."}, "notes": ["Spin–orbit coupling is left out, which can move the gradients at and beside Au. In our tests it moved some heavy elements' by next to nothing, and Bi's in Bi₂Se₃ by over half.", "The line was fitted to shifts from −1.47 to +2.45 mm/s, so one outside that range may be further off."], "caution": "Some of these results are doubtful; see the notes after them.", "values": {"sites": {"Au1": {"isomer_shift_mm_per_s": null, "quadrupole_splitting_mm_per_s": -0.33, "Vzz_1e21_V_per_m2": -3.12, "asymmetry": 0, "Vzz_axis": "along c"}, "Au2": {"isomer_shift_mm_per_s": null, "quadrupole_splitting_mm_per_s": -0.71, "Vzz_1e21_V_per_m2": -6.67, "asymmetry": 0, "Vzz_axis": "along c"}, "Au3": {"isomer_shift_mm_per_s": null, "quadrupole_splitting_mm_per_s": -0.59, "Vzz_1e21_V_per_m2": -5.52, "asymmetry": 0, "Vzz_axis": "along c"}}}, "structure": {"cell": {"a": 3.196, "c": 15.986}, "sites": [["Sc", "1a", 0, 0, 0], ["Au", "1d", 0.5, 0.5, 0.5], ["Au", "2h", 0.5, 0.5, 0.1137], ["Au", "2h", 0.5, 0.5, 0.3076], ["Zn", "2g", 0, 0, 0.2112], ["Zn", "2g", 0, 0, 0.4044]], "relaxed_in": "r²SCAN", "starting_structure": "a calculated one from the Alexandria database"}, "ground_state": {"method": "r²SCAN", "program": "dft", "energy_above_hull_meV_per_atom": 46, "magnetic_order": "none"}, "notes_on_the_results": {"notes": ["The parameters are for atoms at rest. Velocities are for the γ ray of 77.3 keV. The splitting has the sign of eQVzz, for the ground level's tabulated quadrupole moment Q of +547 mb (Stone, IAEA, INDC(NDS)-0833, 2021). A site's number counts its element's sites in the structure's order.", "At Au1 the isomer shift comes out as +2.08 mm/s.", "At Au1, a coarser mesh of k-points changes the quadrupole splitting by 0.02 mm/s.", "At Au2 the isomer shift comes out as +4.46 mm/s.", "At Au3 the isomer shift comes out as +2.06 mm/s.", "At Au3, a coarser mesh of k-points changes the quadrupole splitting by 0.05 mm/s.", "By Löwdin's projections in the DFT code, Au1's d orbitals hold 9.79 electrons, and dxy + dx²−y² − (dxz + dyz)/2 − dz² is 0.00, with z along the axis of Vzz; Au2's d orbitals hold 9.68 electrons, and dxy + dx²−y² − (dxz + dyz)/2 − dz² is +0.01, with z along the axis of Vzz; Au3's d orbitals hold 9.79 electrons, and dxy + dx²−y² − (dxz + dyz)/2 − dz² is 0.00, with z along the axis of Vzz. These counts move charge from anions to cations, so they compare only between sites with like neighbours, and to about 0.03 electron. A positive imbalance makes Vzz more positive, but uneven p orbitals, which aren't counted, often outweigh it.", "The isomer shift is against a source in Pt, from the density at the nucleus by a straight line that is fitted to the measured shifts of 12 sites. It misses those by nearly a fifth of their range, so the shift isn't given as a value."]}, "run_times": {"this_property": ["r²SCAN single point with electric field gradients (10 atoms, 2,592 k-points): 2.1 min on 4 vCPUs (Intel Xeon).", "r²SCAN single point with electric field gradients on a coarser k-mesh as a check (10 atoms, 1,176 k-points): 46 s on 4 vCPUs (Intel Xeon).", "r²SCAN single point (10 atoms, 512 k-points): 28 s on 4 vCPUs (AMD EPYC).", "Together these used 14 vCPU-minutes."]}}